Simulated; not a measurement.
{"subject": "A step of wet etching: the Si–O bond of SiF₃–OZr(OH)₃, attacked in water by HF₂⁻, with 3 further water molecules", "context": "The cluster is a free molecule that stands for one site of a silicate of Zr, with no lattice to hold it. A metal starts with at most four neighbours here, fewer than it has in many solids, and so may react far more easily than its film. Its levels include its uptake of water, which is taken to be fast, so they aren't like for like with a nonmetal's. It can take up only the case's own few waters, which it shares with any second metal, so it may still have too few. The etchant is met in buffered and dilute HF. Clusters and etchants are crossed systematically, so this needn't be a workable etch, and one step's rate isn't a film's etch rate.", "cluster_smiles": "[OH][Zr]([OH])([OH])[O:2][Si:1](F)(F)F", "etchant_smiles": "[F-:3].F", "numbered_atoms": "1 is the centre, 2 leaves it, and 3 or an atom like it attacks. Protons on N, O, S and halogens are free to move, so the names are of the starting forms.", "total_charge": -1, "method": {"search": "A learned potential (OrbMol-v2), with a correction for the solvent that we fitted to DFT, searched at random for the complexes, intermediates and saddles, with protons passing directly or by way of the other molecules. It kept only paths on which the named etchant breaks the named bond, though a water may bind the centre too, and which leave the cluster's other bonds whole. So an attack by another of the molecules, on another bond or on a capping group may be faster. It also left out structures with a further bridge to a metal, which can be much lower. Most of that search ran on a quicker network that we taught to copy the potential, which then refined the lowest. A second search tried more of the waters on each metal, and other ways of sharing them and their protons, at the minima and saddles of the likelier paths, and a third did so again at those that then seemed to decide the barrier. DFT converged those that seemed clearly lower, and ωB97M-V chose among them. B3LYP-D4 binds each of a metal's ligands about 10 kJ/mol more weakly than ωB97M-V. That, and its liking for H₃O⁺, were then allowed for in choosing those forms, the paths and the side wells. All structures are closed shells, so no path by way of radicals, or of the solid's own electrons and holes, was searched.", "structures_and_vibrations": "B3LYP-D4 in PySCF, in a C-PCM continuum of water with SMD's radii (but at least 2 Å for metals), then converged the lowest candidates, followed each saddle downhill to both its ends by relaxations in short steps, and gave the vibrations, by differences of its forces. Its basis is def2-SVP on H to F, and def2-TZVP on heavier atoms without the main groups' f functions, with diffuse functions on N, chalcogens and halogens. Every structure, vibration and energy here is from DFT or beyond. ", "energies": "Final energies are single points by PySCF, in the def2-TZVPD basis with density fitting, in SMD's continuum of water at 25 °C, with SMD18's radii for Br and I and at least 2 Å for each metal. Elements past Kr have def2's scalar-relativistic core potentials, and there is no other relativity, no spin–orbit coupling and no counterpoise correction. The second continuum is C-PCM, with 1.2 times the van der Waals radii (1.32 Å for H, and at least 2.4 Å for metals) and no surface tensions. The values in a vacuum are on the same structures. There most ions with two or more negative charges don't bind their last electrons, which only the basis holds in. CCSD(T) is a composite estimate of its basis limit in a vacuum, with ωB97M-V's solvation energy added: Hartree–Fock in quadruple zeta, MP2's correlation extrapolated from triple and quadruple zeta (both by PySCF), and Psi4's DLPNO-CCSD(T) less its local MP2 in triple zeta, with its normal cut-offs, but for a tight one on pairs and looser ones on triples. The bases are jun-cc-pV(n+d)Z for H, B to F and Al to Cl, cc-pwCVnZ for the d block, and aug-cc-pwCVnZ less its highest diffuse shell for the heavier p block, with core potentials from Cu on. The d block's outer cores and the heavier p block's d shells are correlated, and other cores are frozen. On 14 small reactions of ours, the local approximation was 0.014 eV (0.6% of their mean size) from canonical CCSD(T) on average, and at most 0.04 eV (3%), and bound every complex a little too weakly.", "charges_and_bond_orders": "Charges, Wiberg's bond orders (both in intrinsic atomic orbitals) and frontier levels are ωB97M-V's in SMD. Atoms are numbered by their lines in that point's own structure, and angles are in degrees.", "free_energies": "A free energy adds to each method's energy the zero-point and thermal terms of a rigid rotor and harmonic oscillator, with Grimme's free-rotor entropy for soft modes, at 1 mol/L. Each state is the lowest arrangement that was found for it, with no symmetry number or entropy of conformers, so values are for one bond. Changes of conformer and of hydrogen bonds, the moves of protons away from an intermediate's centre or within the reactants' and products' complexes, and a metal's uptake of water are all taken to be fast.", "barriers_and_rates": "The barrier is the largest rise in free energy along the path, from the separate reactants, their complex, or any intermediate that is reached before that rise's top. B3LYP-D4, with estimated thermal terms, judges which minima off the path are so reached. But where such a minimum seemed deep enough to raise the barrier, and its way in lay within about 30 kJ/mol of that top, ωB97M-V at 25 °C settles it for all methods. Every method's barrier is along the path that is lowest by ωB97M-V, which needn't be its own lowest. Rates are Eyring's, with no tunnelling or recrossing. The continuum is that of pure water at 25 °C at every temperature, which is a rough stand-in for a hot or concentrated bath, and its own entropy is counted in the energy. Bringing molecules together costs a gas's entropy here, so a barrier from the separate reactants probably grows too fast with temperature, by roughly 15 kJ/mol in 100 K, and these rates give no reliable activation energy."}, "known_errors": "These calculations missed their check against measurements, in every method. On 31 measured rates of molecules in water, ωB97M-V's barriers are 13 kJ/mol (17%) off on average, which is over a hundredfold in rate. It orders 49 of 53 clearly different pairs of molecules' rates rightly, but its differences are about as far off as the measured ones are large. Against 19 etch rates of Si, Ge and their compounds, each taken as one site's barrier, it's 27 kJ/mol (30%) off, and orders only 16 of 21 clear pairs rightly, so it doesn't predict selectivities. Its 22 activation energies are 30 kJ/mol (51%) too low on average. No molecule tested an oxidation, fluoride's attack on Si, or any bond of Si or Ge but Si–O, and nothing tested HfO₂, ZrO₂, a low-k film or any III–V compound but AlN. For Si–O bonds, ωB97M-V's barriers are 13 kJ/mol (19%) too high on average for four methylsiloxanes with H₃O⁺ and OH⁻, but 30 (30%) too low against six etch rates of silica. In our own tests, three new searches in place of the one, with an earlier and less thorough way of following them up, moved 102 barriers by 4 kJ/mol (6%) on average, 13 of them by over 10, and by at most 26. Converging and vibrating the structures again in a triple-zeta basis on every atom moved 21 smaller cases' barriers by 1.2 kJ/mol (1.4%) on average, and by at most 4. The forces leave out the grid's response. Adding it, on a finer grid, moved 34 structures' free energies by 0.3 kJ/mol on average (0.4% of a typical barrier), and by at most 3.", "separate_reactants": {"about": "The zero of every level is the cluster alone at 1 mol/L, and the etchant together with its waters at 1 mol/L, each in the continuum. Its metal has taken up no more water there, so the other levels include any that it then binds. The etchant's waters are arranged as in a further search, for forms with fewer hydrogen bonds, whose softer vibrations lower the free energy. ", "cluster": {"centre": "Si6", "centre's_charge": 2.12, "centre's_neighbours": [{"atoms": "Si6–O5", "group": "O(Zr), which leaves", "length_ang": 1.564, "bond_order": 0.9, "charge": -0.98, "hydrogen_bonds_accepted": 0}, {"atoms": "Si6–F7", "group": "F", "length_ang": 1.594, "bond_order": 0.64, "charge": -0.58, "hydrogen_bonds_accepted": 0, "angle_from_the_leaving_atom": 114}, {"atoms": "Si6–F8", "group": "F", "length_ang": 1.594, "bond_order": 0.64, "charge": -0.58, "hydrogen_bonds_accepted": 0, "angle_from_the_leaving_atom": 113}, {"atoms": "Si6–F9", "group": "F", "length_ang": 1.594, "bond_order": 0.64, "charge": -0.58, "hydrogen_bonds_accepted": 0, "angle_from_the_leaving_atom": 113}], "highest_filled_eV": -11.556, "lowest_empty_eV": 0.479}, "etchant_with_its_waters": {"molecules": "HF₂⁻ + 3 H₂O", "highest_filled_eV": -11.33, "imaginary_modes_counted_as_real_per_cm": ["52i"]}}, "mechanism": "associative: the centre takes a new group, and the bond breaks afterwards", "lowest_path_found": [{"point": "the reactants' complex", "molecules": "SiZrH₈O₆F₃⁺ + 2 F⁻ + H₂O", "free_energy_at_25_C_kJ_per_mol": {"ωB97M-V": -28.9, "PBE0-D3(BJ)": -18.1, "r²SCAN-D4": -38.0, "LC-ωPBE-D3(BJ)": -23.7, "ωB97M-V in C-PCM": -49.9}, "energy_without_thermal_terms_by_ωB97M-V_kJ_per_mol": -125.9, "centre": "Si6", "centre's_charge": 2.1, "centre's_neighbours": [{"atoms": "Si6–O5", "group": "O(Zr), which leaves", "length_ang": 1.563, "bond_order": 0.91, "charge": -0.97, "hydrogen_bonds_accepted": 0}, {"atoms": "Si6–F7", "group": "F", "length_ang": 1.596, "bond_order": 0.64, "charge": -0.58, "hydrogen_bonds_accepted": 0, "angle_from_the_leaving_atom": 113}, {"atoms": "Si6–F8", "group": "F", "length_ang": 1.596, "bond_order": 0.64, "charge": -0.58, "hydrogen_bonds_accepted": 0, "angle_from_the_leaving_atom": 114}, {"atoms": "Si6–F9", "group": "F", "length_ang": 1.596, "bond_order": 0.64, "charge": -0.58, "hydrogen_bonds_accepted": 0, "angle_from_the_leaving_atom": 114}]}, {"point": "saddle 1", "what": "Between the two ends of its descents, Si6–F11 forms.", "unstable_mode_per_cm": "76i", "that_mode_mostly_changes": ["Si6–F11"], "free_energy_at_25_C_kJ_per_mol": {"ωB97M-V": -22.1, "PBE0-D3(BJ)": -8.2, "r²SCAN-D4": -30.6, "LC-ωPBE-D3(BJ)": -15.0, "ωB97M-V in C-PCM": -52.4}, "energy_without_thermal_terms_by_ωB97M-V_kJ_per_mol": -115.5, "centre": "Si6", "centre's_charge": 2.06, "centre's_neighbours": [{"atoms": "Si6–O5", "group": "O(Zr), which leaves", "length_ang": 1.574, "bond_order": 0.88, "charge": -0.96, "hydrogen_bonds_accepted": 0}, {"atoms": "Si6–F7", "group": "F", "length_ang": 1.599, "bond_order": 0.63, "charge": -0.58, "hydrogen_bonds_accepted": 0, "angle_from_the_leaving_atom": 119}, {"atoms": "Si6–F8", "group": "F", "length_ang": 1.599, "bond_order": 0.63, "charge": -0.58, "hydrogen_bonds_accepted": 0, "angle_from_the_leaving_atom": 119}, {"atoms": "Si6–F9", "group": "F", "length_ang": 1.624, "bond_order": 0.6, "charge": -0.6, "hydrogen_bonds_accepted": 0, "angle_from_the_leaving_atom": 106}, {"atoms": "Si6–F11", "group": "F", "length_ang": 2.47, "bond_order": 0.14, "charge": -0.67, "hydrogen_bonds_accepted": 2, "angle_from_the_leaving_atom": 82}]}, {"point": "intermediate 1", "what": "an adduct", "molecules": "SiZrH₈O₆F₄ + F⁻ + H₂O", "free_energy_at_25_C_kJ_per_mol": {"ωB97M-V": -59.5, "PBE0-D3(BJ)": -43.6, "r²SCAN-D4": -64.0, "LC-ωPBE-D3(BJ)": -51.9, "ωB97M-V in C-PCM": -84.3}, "energy_without_thermal_terms_by_ωB97M-V_kJ_per_mol": -157.8, "centre": "Si6", "centre's_charge": 2.03, "centre's_neighbours": [{"atoms": "Si6–O5", "group": "O(Zr), which leaves", "length_ang": 1.626, "bond_order": 0.76, "charge": -0.94, "hydrogen_bonds_accepted": 0}, {"atoms": "Si6–F7", "group": "F", "length_ang": 1.642, "bond_order": 0.59, "charge": -0.61, "hydrogen_bonds_accepted": 0, "angle_from_the_leaving_atom": 121}, {"atoms": "Si6–F8", "group": "F", "length_ang": 1.697, "bond_order": 0.52, "charge": -0.65, "hydrogen_bonds_accepted": 0, "angle_from_the_leaving_atom": 94}, {"atoms": "Si6–F9", "group": "F", "length_ang": 1.642, "bond_order": 0.58, "charge": -0.61, "hydrogen_bonds_accepted": 0, "angle_from_the_leaving_atom": 121}, {"atoms": "Si6–F11", "group": "F", "length_ang": 1.744, "bond_order": 0.47, "charge": -0.63, "hydrogen_bonds_accepted": 1, "angle_from_the_leaving_atom": 93}]}, {"point": "saddle 2", "what": "Between the two ends of its descents, H20 moves from F10 to O5.", "unstable_mode_per_cm": "105i", "that_mode_mostly_changes": ["O5–H20", "F10–H20"], "free_energy_at_25_C_kJ_per_mol": {"ωB97M-V": -32.6, "PBE0-D3(BJ)": -15.0, "r²SCAN-D4": -38.8, "LC-ωPBE-D3(BJ)": -23.2, "ωB97M-V in C-PCM": -55.9}, "energy_without_thermal_terms_by_ωB97M-V_kJ_per_mol": -121.5, "centre": "Si6", "centre's_charge": 2.03, "centre's_neighbours": [{"atoms": "Si6–O5", "group": "O(Zr), which leaves", "length_ang": 1.647, "bond_order": 0.71, "charge": -0.94, "hydrogen_bonds_accepted": 1}, {"atoms": "Si6–F7", "group": "F", "length_ang": 1.638, "bond_order": 0.59, "charge": -0.6, "hydrogen_bonds_accepted": 0, "angle_from_the_leaving_atom": 120}, {"atoms": "Si6–F8", "group": "F", "length_ang": 1.69, "bond_order": 0.53, "charge": -0.65, "hydrogen_bonds_accepted": 0, "angle_from_the_leaving_atom": 94}, {"atoms": "Si6–F9", "group": "F", "length_ang": 1.638, "bond_order": 0.59, "charge": -0.6, "hydrogen_bonds_accepted": 0, "angle_from_the_leaving_atom": 120}, {"atoms": "Si6–F11", "group": "F", "length_ang": 1.736, "bond_order": 0.47, "charge": -0.61, "hydrogen_bonds_accepted": 1, "angle_from_the_leaving_atom": 93}], "other_changing_bonds": [{"atoms": "O5–H20", "length_ang": 1.252, "bond_order": 0.37}, {"atoms": "F10–H20", "length_ang": 1.11, "bond_order": 0.44}]}, {"point": "intermediate 2", "what": "an adduct", "molecules": "SiZrH₈O₆F₄ + F⁻ + H₂O", "free_energy_at_25_C_kJ_per_mol": {"ωB97M-V": -42.8, "PBE0-D3(BJ)": -25.9, "r²SCAN-D4": -48.6, "LC-ωPBE-D3(BJ)": -34.5, "ωB97M-V in C-PCM": -64.6}, "energy_without_thermal_terms_by_ωB97M-V_kJ_per_mol": -137.8, "centre": "Si6", "centre's_charge": 2.05, "centre's_neighbours": [{"atoms": "Si6–O5", "group": "OH(Zr), which leaves", "length_ang": 1.676, "bond_order": 0.66, "charge": -0.87, "hydrogen_bonds_accepted": 0}, {"atoms": "Si6–F7", "group": "F", "length_ang": 1.636, "bond_order": 0.6, "charge": -0.6, "hydrogen_bonds_accepted": 0, "angle_from_the_leaving_atom": 121}, {"atoms": "Si6–F8", "group": "F", "length_ang": 1.685, "bond_order": 0.53, "charge": -0.64, "hydrogen_bonds_accepted": 0, "angle_from_the_leaving_atom": 92}, {"atoms": "Si6–F9", "group": "F", "length_ang": 1.694, "bond_order": 0.51, "charge": -0.62, "hydrogen_bonds_accepted": 1, "angle_from_the_leaving_atom": 91}, {"atoms": "Si6–F11", "group": "F", "length_ang": 1.636, "bond_order": 0.6, "charge": -0.6, "hydrogen_bonds_accepted": 0, "angle_from_the_leaving_atom": 120}], "imaginary_modes_counted_as_real_per_cm": ["14i"]}, {"point": "saddle 3", "what": "Between the two ends of its descents, Si6–F11 forms.", "unstable_mode_per_cm": "66i", "that_mode_mostly_changes": ["Si6–F11"], "free_energy_at_25_C_kJ_per_mol": {"ωB97M-V": -22.3, "PBE0-D3(BJ)": -3.6, "r²SCAN-D4": -29.3, "LC-ωPBE-D3(BJ)": -12.9, "ωB97M-V in C-PCM": -42.1}, "energy_without_thermal_terms_by_ωB97M-V_kJ_per_mol": -120.6, "centre": "Si6", "centre's_charge": 2.05, "centre's_neighbours": [{"atoms": "Si6–O5", "group": "OH(Zr), which leaves", "length_ang": 1.715, "bond_order": 0.6, "charge": -0.83, "hydrogen_bonds_accepted": 0}, {"atoms": "Si6–F7", "group": "F", "length_ang": 1.641, "bond_order": 0.59, "charge": -0.6, "hydrogen_bonds_accepted": 0, "angle_from_the_leaving_atom": 144}, {"atoms": "Si6–F8", "group": "F", "length_ang": 1.68, "bond_order": 0.54, "charge": -0.63, "hydrogen_bonds_accepted": 0, "angle_from_the_leaving_atom": 88}, {"atoms": "Si6–F9", "group": "F", "length_ang": 1.628, "bond_order": 0.59, "charge": -0.61, "hydrogen_bonds_accepted": 0, "angle_from_the_leaving_atom": 109}, {"atoms": "Si6–F10", "group": "F", "length_ang": 1.675, "bond_order": 0.53, "charge": -0.61, "hydrogen_bonds_accepted": 1, "angle_from_the_leaving_atom": 88}, {"atoms": "Si6–F11", "group": "F", "length_ang": 2.994, "bond_order": 0.05, "charge": -0.69, "hydrogen_bonds_accepted": 2, "angle_from_the_leaving_atom": 72}]}, {"point": "intermediate 3", "what": "an adduct", "molecules": "SiZrH₈O₆F₅⁻ + H₂O", "free_energy_at_25_C_kJ_per_mol": {"ωB97M-V": -81.9, "PBE0-D3(BJ)": -54.9, "r²SCAN-D4": -80.8, "LC-ωPBE-D3(BJ)": -68.7, "ωB97M-V in C-PCM": -104.8}, "energy_without_thermal_terms_by_ωB97M-V_kJ_per_mol": -183.2, "centre": "Si6", "centre's_charge": 2.0, "centre's_neighbours": [{"atoms": "Si6–O5", "group": "OH(Zr), which leaves", "length_ang": 1.825, "bond_order": 0.47, "charge": -0.83, "hydrogen_bonds_accepted": 0}, {"atoms": "Si6–F7", "group": "F", "length_ang": 1.724, "bond_order": 0.47, "charge": -0.61, "hydrogen_bonds_accepted": 1, "angle_from_the_leaving_atom": 89}, {"atoms": "Si6–F8", "group": "F", "length_ang": 1.731, "bond_order": 0.46, "charge": -0.61, "hydrogen_bonds_accepted": 1, "angle_from_the_leaving_atom": 89}, {"atoms": "Si6–F9", "group": "F", "length_ang": 1.688, "bond_order": 0.53, "charge": -0.65, "hydrogen_bonds_accepted": 0, "angle_from_the_leaving_atom": 178}, {"atoms": "Si6–F10", "group": "F", "length_ang": 1.693, "bond_order": 0.51, "charge": -0.65, "hydrogen_bonds_accepted": 0, "angle_from_the_leaving_atom": 89}, {"atoms": "Si6–F11", "group": "F", "length_ang": 1.693, "bond_order": 0.51, "charge": -0.65, "hydrogen_bonds_accepted": 0, "angle_from_the_leaving_atom": 90}]}, {"point": "saddle 4", "what": "Between the two ends of its descents, Si6–O5 breaks.", "unstable_mode_per_cm": "77i", "that_mode_mostly_changes": ["O5–Si6"], "free_energy_at_25_C_kJ_per_mol": {"ωB97M-V": -26.3, "PBE0-D3(BJ)": -3.4, "r²SCAN-D4": -27.6, "LC-ωPBE-D3(BJ)": -9.8, "ωB97M-V in C-PCM": -53.6}, "energy_without_thermal_terms_by_ωB97M-V_kJ_per_mol": -116.0, "centre": "Si6", "centre's_charge": 2.09, "centre's_neighbours": [{"atoms": "Si6–O5", "group": "OH(Zr), which leaves", "length_ang": 3.149, "bond_order": 0.04, "charge": -0.89, "hydrogen_bonds_accepted": 0}, {"atoms": "Si6–F7", "group": "F", "length_ang": 1.663, "bond_order": 0.56, "charge": -0.63, "hydrogen_bonds_accepted": 0, "angle_from_the_leaving_atom": 88}, {"atoms": "Si6–F8", "group": "F", "length_ang": 1.652, "bond_order": 0.57, "charge": -0.58, "hydrogen_bonds_accepted": 1, "angle_from_the_leaving_atom": 75}, {"atoms": "Si6–F9", "group": "F", "length_ang": 1.691, "bond_order": 0.52, "charge": -0.6, "hydrogen_bonds_accepted": 1, "angle_from_the_leaving_atom": 82}, {"atoms": "Si6–F10", "group": "F", "length_ang": 1.618, "bond_order": 0.61, "charge": -0.6, "hydrogen_bonds_accepted": 0, "angle_from_the_leaving_atom": 174}, {"atoms": "Si6–F11", "group": "F", "length_ang": 1.641, "bond_order": 0.59, "charge": -0.6, "hydrogen_bonds_accepted": 0, "angle_from_the_leaving_atom": 65}]}, {"point": "the products' complex", "molecules": "ZrH₉O₆⁺ + SiHOF₄⁻ + F⁻", "free_energy_at_25_C_kJ_per_mol": {"ωB97M-V": -37.6, "PBE0-D3(BJ)": -21.2, "r²SCAN-D4": -41.9, "LC-ωPBE-D3(BJ)": -29.4, "ωB97M-V in C-PCM": -62.5}, "energy_without_thermal_terms_by_ωB97M-V_kJ_per_mol": -133.5, "centre": "Si6", "centre's_charge": 2.05, "centre's_neighbours": [{"atoms": "Si6–O5", "group": "OH(Zr), which leaves", "length_ang": 3.73, "bond_order": 0, "charge": -0.85, "hydrogen_bonds_accepted": 0}, {"atoms": "Si6–F7", "group": "F", "length_ang": 1.703, "bond_order": 0.49, "charge": -0.61, "hydrogen_bonds_accepted": 1}, {"atoms": "Si6–F8", "group": "F", "length_ang": 1.642, "bond_order": 0.58, "charge": -0.59, "hydrogen_bonds_accepted": 1}, {"atoms": "Si6–F9", "group": "F", "length_ang": 1.684, "bond_order": 0.53, "charge": -0.64, "hydrogen_bonds_accepted": 0}, {"atoms": "Si6–F11", "group": "F", "length_ang": 1.63, "bond_order": 0.61, "charge": -0.6, "hydrogen_bonds_accepted": 0}, {"atoms": "Si6–O13", "group": "OH", "length_ang": 1.667, "bond_order": 0.69, "charge": -0.88, "hydrogen_bonds_accepted": 1}]}], "barrier": {"at_25_C_kJ_per_mol": {"ωB97M-V": 55.6, "PBE0-D3(BJ)": 51.6, "r²SCAN-D4": 53.2, "LC-ωPBE-D3(BJ)": 58.9, "ωB97M-V in C-PCM": 51.2}, "range_over_the_methods_kJ_per_mol": 7.7, "that_range_as_percent_of_ωB97M-V's_barrier": 14, "by_ωB97M-V_it_runs": "from intermediate 3 to saddle 4", "its_parts_by_ωB97M-V_kJ_per_mol": {"energy_in_a_vacuum": 7.0, "the_continuum": 60.3, "zero_point_energy": -7.5, "thermal_enthalpy": 2.0, "minus_T_times_entropy": -6.1}, "the_same_rise_by_the_structures'_B3LYP-D4_kJ_per_mol": 59.1}, "rates": [{"celsius": 25, "barrier_by_ωB97M-V_kJ_per_mol": 55.6, "log10_of_the_rate_per_second_with_1_mol_per_L_of_etchant": {"ωB97M-V": 3.0, "PBE0-D3(BJ)": 3.8, "r²SCAN-D4": 3.5, "LC-ωPBE-D3(BJ)": 2.5, "ωB97M-V in C-PCM": 3.8}}, {"celsius": 80, "barrier_by_ωB97M-V_kJ_per_mol": 55.0, "log10_of_the_rate_per_second_with_1_mol_per_L_of_etchant": {"ωB97M-V": 4.7, "PBE0-D3(BJ)": 5.3, "r²SCAN-D4": 5.1, "LC-ωPBE-D3(BJ)": 4.3, "ωB97M-V in C-PCM": 5.4}}], "another_path": {"mechanism": "associative: the centre takes a new group, and the bond breaks afterwards", "points": ["the reactants' complex", "saddle 1", "intermediate 1", "saddle 2", "intermediate 2", {"point": "saddle 5", "what": "Between the two ends of its descents, Si6–O13 forms.", "unstable_mode_per_cm": "86i", "that_mode_mostly_changes": ["Si6–O13"], "free_energy_at_25_C_kJ_per_mol": {"ωB97M-V": -26.0, "PBE0-D3(BJ)": -5.2, "r²SCAN-D4": -29.7, "LC-ωPBE-D3(BJ)": -15.5, "ωB97M-V in C-PCM": -47.7}, "energy_without_thermal_terms_by_ωB97M-V_kJ_per_mol": -122.3, "centre": "Si6", "centre's_charge": 2.04, "centre's_neighbours": [{"atoms": "Si6–O5", "group": "OH(Zr), which leaves", "length_ang": 1.706, "bond_order": 0.61, "charge": -0.84, "hydrogen_bonds_accepted": 0}, {"atoms": "Si6–F7", "group": "F", "length_ang": 1.688, "bond_order": 0.51, "charge": -0.61, "hydrogen_bonds_accepted": 1, "angle_from_the_leaving_atom": 88}, {"atoms": "Si6–F8", "group": "F", "length_ang": 1.627, "bond_order": 0.59, "charge": -0.6, "hydrogen_bonds_accepted": 0, "angle_from_the_leaving_atom": 109}, {"atoms": "Si6–F9", "group": "F", "length_ang": 1.678, "bond_order": 0.54, "charge": -0.63, "hydrogen_bonds_accepted": 0, "angle_from_the_leaving_atom": 89}, {"atoms": "Si6–F11", "group": "F", "length_ang": 1.641, "bond_order": 0.59, "charge": -0.6, "hydrogen_bonds_accepted": 0, "angle_from_the_leaving_atom": 144}, {"atoms": "Si6–O13", "group": "OH₂", "length_ang": 3.034, "bond_order": 0.05, "charge": -0.83, "hydrogen_bonds_accepted": 0, "angle_from_the_leaving_atom": 75}]}, {"point": "intermediate 4", "what": "an adduct", "molecules": "SiZrH₁₀O₇F₄ + F⁻", "free_energy_at_25_C_kJ_per_mol": {"ωB97M-V": -51.7, "PBE0-D3(BJ)": -27.6, "r²SCAN-D4": -55.0, "LC-ωPBE-D3(BJ)": -42.1, "ωB97M-V in C-PCM": -72.8}, "energy_without_thermal_terms_by_ωB97M-V_kJ_per_mol": -158.3, "centre": "Si6", "centre's_charge": 1.99, "centre's_neighbours": [{"atoms": "Si6–O5", "group": "OH(Zr), which leaves", "length_ang": 1.781, "bond_order": 0.5, "charge": -0.83, "hydrogen_bonds_accepted": 0}, {"atoms": "Si6–F7", "group": "F", "length_ang": 1.705, "bond_order": 0.49, "charge": -0.61, "hydrogen_bonds_accepted": 1, "angle_from_the_leaving_atom": 89}, {"atoms": "Si6–F8", "group": "F", "length_ang": 1.684, "bond_order": 0.53, "charge": -0.64, "hydrogen_bonds_accepted": 0, "angle_from_the_leaving_atom": 173}, {"atoms": "Si6–F9", "group": "F", "length_ang": 1.691, "bond_order": 0.51, "charge": -0.65, "hydrogen_bonds_accepted": 0, "angle_from_the_leaving_atom": 89}, {"atoms": "Si6–F11", "group": "F", "length_ang": 1.678, "bond_order": 0.54, "charge": -0.64, "hydrogen_bonds_accepted": 0, "angle_from_the_leaving_atom": 94}, {"atoms": "Si6–O13", "group": "OH₂", "length_ang": 1.902, "bond_order": 0.4, "charge": -0.71, "hydrogen_bonds_accepted": 0, "angle_from_the_leaving_atom": 87}]}, {"point": "saddle 6", "what": "Between the two ends of its descents, H21 moves from O13 to O1.", "unstable_mode_per_cm": "564i", "that_mode_mostly_changes": ["O1–H21", "O13–H21"], "free_energy_at_25_C_kJ_per_mol": {"ωB97M-V": -48.3, "PBE0-D3(BJ)": -30.8, "r²SCAN-D4": -57.2, "LC-ωPBE-D3(BJ)": -45.6, "ωB97M-V in C-PCM": -75.6}, "energy_without_thermal_terms_by_ωB97M-V_kJ_per_mol": -141.9, "note": "By ωB97M-V, with the thermal terms, it lies under a neighbouring minimum, and so is no barrier from that side.", "centre": "Si6", "centre's_charge": 1.98, "centre's_neighbours": [{"atoms": "Si6–O5", "group": "OH(Zr), which leaves", "length_ang": 1.821, "bond_order": 0.47, "charge": -0.83, "hydrogen_bonds_accepted": 0}, {"atoms": "Si6–F7", "group": "F", "length_ang": 1.714, "bond_order": 0.47, "charge": -0.61, "hydrogen_bonds_accepted": 1, "angle_from_the_leaving_atom": 89}, {"atoms": "Si6–F8", "group": "F", "length_ang": 1.689, "bond_order": 0.52, "charge": -0.65, "hydrogen_bonds_accepted": 0, "angle_from_the_leaving_atom": 179}, {"atoms": "Si6–F9", "group": "F", "length_ang": 1.696, "bond_order": 0.51, "charge": -0.65, "hydrogen_bonds_accepted": 0, "angle_from_the_leaving_atom": 89}, {"atoms": "Si6–F11", "group": "F", "length_ang": 1.69, "bond_order": 0.52, "charge": -0.65, "hydrogen_bonds_accepted": 0, "angle_from_the_leaving_atom": 90}, {"atoms": "Si6–O13", "group": "OH₂", "length_ang": 1.823, "bond_order": 0.47, "charge": -0.79, "hydrogen_bonds_accepted": 0, "angle_from_the_leaving_atom": 89}], "other_changing_bonds": [{"atoms": "O1–H21", "length_ang": 1.205, "bond_order": 0.41}, {"atoms": "O13–H21", "length_ang": 1.202, "bond_order": 0.42}]}, {"point": "intermediate 5", "what": "an adduct", "molecules": "SiZrH₁₀O₇F₄ + F⁻", "free_energy_at_25_C_kJ_per_mol": {"ωB97M-V": -45.4, "PBE0-D3(BJ)": -25.8, "r²SCAN-D4": -51.2, "LC-ωPBE-D3(BJ)": -41.2, "ωB97M-V in C-PCM": -69.5}, "energy_without_thermal_terms_by_ωB97M-V_kJ_per_mol": -144.0, "centre": "Si6", "centre's_charge": 1.97, "centre's_neighbours": [{"atoms": "Si6–O5", "group": "OH(Zr), which leaves", "length_ang": 1.846, "bond_order": 0.45, "charge": -0.83, "hydrogen_bonds_accepted": 0}, {"atoms": "Si6–F7", "group": "F", "length_ang": 1.723, "bond_order": 0.47, "charge": -0.61, "hydrogen_bonds_accepted": 1, "angle_from_the_leaving_atom": 88}, {"atoms": "Si6–F8", "group": "F", "length_ang": 1.695, "bond_order": 0.52, "charge": -0.65, "hydrogen_bonds_accepted": 0, "angle_from_the_leaving_atom": 178}, {"atoms": "Si6–F9", "group": "F", "length_ang": 1.702, "bond_order": 0.5, "charge": -0.65, "hydrogen_bonds_accepted": 0, "angle_from_the_leaving_atom": 89}, {"atoms": "Si6–F11", "group": "F", "length_ang": 1.701, "bond_order": 0.51, "charge": -0.65, "hydrogen_bonds_accepted": 0, "angle_from_the_leaving_atom": 88}, {"atoms": "Si6–O13", "group": "OH", "length_ang": 1.775, "bond_order": 0.53, "charge": -0.87, "hydrogen_bonds_accepted": 1, "angle_from_the_leaving_atom": 90}]}, {"point": "saddle 7", "what": "Between the two ends of its descents, Si6–O5 breaks.", "unstable_mode_per_cm": "82i", "that_mode_mostly_changes": ["O5–Si6"], "free_energy_at_25_C_kJ_per_mol": {"ωB97M-V": -19.1, "PBE0-D3(BJ)": 1.4, "r²SCAN-D4": -22.9, "LC-ωPBE-D3(BJ)": -8.9, "ωB97M-V in C-PCM": -46.3}, "energy_without_thermal_terms_by_ωB97M-V_kJ_per_mol": -117.0, "centre": "Si6", "centre's_charge": 2.03, "centre's_neighbours": [{"atoms": "Si6–O5", "group": "OH(Zr), which leaves", "length_ang": 2.777, "bond_order": 0.08, "charge": -0.84, "hydrogen_bonds_accepted": 0}, {"atoms": "Si6–F7", "group": "F", "length_ang": 1.696, "bond_order": 0.5, "charge": -0.61, "hydrogen_bonds_accepted": 1, "angle_from_the_leaving_atom": 85}, {"atoms": "Si6–F8", "group": "F", "length_ang": 1.655, "bond_order": 0.57, "charge": -0.61, "hydrogen_bonds_accepted": 0, "angle_from_the_leaving_atom": 72}, {"atoms": "Si6–F9", "group": "F", "length_ang": 1.68, "bond_order": 0.54, "charge": -0.64, "hydrogen_bonds_accepted": 0, "angle_from_the_leaving_atom": 84}, {"atoms": "Si6–F11", "group": "F", "length_ang": 1.634, "bond_order": 0.58, "charge": -0.61, "hydrogen_bonds_accepted": 0, "angle_from_the_leaving_atom": 174}, {"atoms": "Si6–O13", "group": "OH", "length_ang": 1.695, "bond_order": 0.65, "charge": -0.87, "hydrogen_bonds_accepted": 1, "angle_from_the_leaving_atom": 79}]}, "the products' complex"], "barrier_at_25_C_kJ_per_mol": {"ωB97M-V": 62.7, "PBE0-D3(BJ)": 56.3, "r²SCAN-D4": 58.0, "LC-ωPBE-D3(BJ)": 59.8, "ωB97M-V in C-PCM": 58.5}}, "other_minima": [{"point": "intermediate 6", "what": "an adduct", "molecules": "SiZrH₁₀O₇F₄ + F⁻", "free_energy_at_25_C_kJ_per_mol": {"ωB97M-V": -31.3, "PBE0-D3(BJ)": -8.8, "r²SCAN-D4": -35.9, "LC-ωPBE-D3(BJ)": -22.3, "ωB97M-V in C-PCM": -55.9}, "energy_without_thermal_terms_by_ωB97M-V_kJ_per_mol": -137.0, "centre": "Si6", "centre's_charge": 1.95, "centre's_neighbours": [{"atoms": "Si6–O5", "group": "O(Zr), which leaves", "length_ang": 1.69, "bond_order": 0.64, "charge": -0.93, "hydrogen_bonds_accepted": 0}, {"atoms": "Si6–F7", "group": "F", "length_ang": 1.7, "bond_order": 0.51, "charge": -0.65, "hydrogen_bonds_accepted": 0, "angle_from_the_leaving_atom": 175}, {"atoms": "Si6–F8", "group": "F", "length_ang": 1.726, "bond_order": 0.48, "charge": -0.61, "hydrogen_bonds_accepted": 1, "angle_from_the_leaving_atom": 94}, {"atoms": "Si6–F9", "group": "F", "length_ang": 1.698, "bond_order": 0.51, "charge": -0.65, "hydrogen_bonds_accepted": 0, "angle_from_the_leaving_atom": 93}, {"atoms": "Si6–F11", "group": "F", "length_ang": 1.752, "bond_order": 0.45, "charge": -0.62, "hydrogen_bonds_accepted": 1, "angle_from_the_leaving_atom": 92}, {"atoms": "Si6–O13", "group": "OH₂", "length_ang": 1.895, "bond_order": 0.4, "charge": -0.72, "hydrogen_bonds_accepted": 0, "angle_from_the_leaving_atom": 88}]}, {"point": "intermediate 7", "what": "an adduct", "molecules": "SiZrH₈O₆F₅⁻ + H₂O", "free_energy_at_25_C_kJ_per_mol": {"ωB97M-V": -55.3, "PBE0-D3(BJ)": -29.2, "r²SCAN-D4": -57.1, "LC-ωPBE-D3(BJ)": -41.7, "ωB97M-V in C-PCM": -76.4}, "energy_without_thermal_terms_by_ωB97M-V_kJ_per_mol": -163.6, "centre": "Si6", "centre's_charge": 1.96, "centre's_neighbours": [{"atoms": "Si6–O5", "group": "O(Zr), which leaves", "length_ang": 1.713, "bond_order": 0.61, "charge": -0.92, "hydrogen_bonds_accepted": 0}, {"atoms": "Si6–F7", "group": "F", "length_ang": 1.757, "bond_order": 0.45, "charge": -0.62, "hydrogen_bonds_accepted": 1, "angle_from_the_leaving_atom": 91}, {"atoms": "Si6–F8", "group": "F", "length_ang": 1.707, "bond_order": 0.51, "charge": -0.66, "hydrogen_bonds_accepted": 0, "angle_from_the_leaving_atom": 178}, {"atoms": "Si6–F9", "group": "F", "length_ang": 1.736, "bond_order": 0.46, "charge": -0.62, "hydrogen_bonds_accepted": 1, "angle_from_the_leaving_atom": 92}, {"atoms": "Si6–F10", "group": "F", "length_ang": 1.703, "bond_order": 0.5, "charge": -0.66, "hydrogen_bonds_accepted": 0, "angle_from_the_leaving_atom": 93}, {"atoms": "Si6–F11", "group": "F", "length_ang": 1.756, "bond_order": 0.45, "charge": -0.62, "hydrogen_bonds_accepted": 1, "angle_from_the_leaving_atom": 91}]}], "ways_into_side_wells": [{"from": "intermediate 1", "to": "intermediate 6", "point": "saddle 8", "what": "Between the two ends of its descents, Si6–O13 forms.", "unstable_mode_per_cm": "89i", "that_mode_mostly_changes": ["Si6–O13"], "free_energy_at_25_C_kJ_per_mol": {"ωB97M-V": -18.5, "PBE0-D3(BJ)": 2.2, "r²SCAN-D4": -21.0, "LC-ωPBE-D3(BJ)": -8.5, "ωB97M-V in C-PCM": -43.5}, "energy_without_thermal_terms_by_ωB97M-V_kJ_per_mol": -116.8, "centre": "Si6", "centre's_charge": 2.01, "centre's_neighbours": [{"atoms": "Si6–O5", "group": "O(Zr), which leaves", "length_ang": 1.659, "bond_order": 0.7, "charge": -0.91, "hydrogen_bonds_accepted": 0}, {"atoms": "Si6–F7", "group": "F", "length_ang": 1.685, "bond_order": 0.53, "charge": -0.64, "hydrogen_bonds_accepted": 0, "angle_from_the_leaving_atom": 91}, {"atoms": "Si6–F8", "group": "F", "length_ang": 1.662, "bond_order": 0.56, "charge": -0.62, "hydrogen_bonds_accepted": 0, "angle_from_the_leaving_atom": 153}, {"atoms": "Si6–F9", "group": "F", "length_ang": 1.73, "bond_order": 0.48, "charge": -0.61, "hydrogen_bonds_accepted": 1, "angle_from_the_leaving_atom": 90}, {"atoms": "Si6–F11", "group": "F", "length_ang": 1.641, "bond_order": 0.57, "charge": -0.62, "hydrogen_bonds_accepted": 0, "angle_from_the_leaving_atom": 106}, {"atoms": "Si6–O13", "group": "OH₂", "length_ang": 2.735, "bond_order": 0.09, "charge": -0.79, "hydrogen_bonds_accepted": 0, "angle_from_the_leaving_atom": 79}]}, {"from": "intermediate 3", "to": "intermediate 7", "point": "saddle 9", "what": "Between the two ends of its descents, H18 moves from O5 to O13 and H22 moves from O13 to O4.", "unstable_mode_per_cm": "611i", "that_mode_mostly_changes": ["O4–H22", "O13–H22", "O5–H18"], "free_energy_at_25_C_kJ_per_mol": {"ωB97M-V": -26.5, "PBE0-D3(BJ)": -7.1, "r²SCAN-D4": -39.8, "LC-ωPBE-D3(BJ)": -17.9, "ωB97M-V in C-PCM": -48.7}, "energy_without_thermal_terms_by_ωB97M-V_kJ_per_mol": -123.4, "centre": "Si6", "centre's_charge": 1.97, "centre's_neighbours": [{"atoms": "Si6–O5", "group": "O(Zr), which leaves", "length_ang": 1.744, "bond_order": 0.58, "charge": -0.94, "hydrogen_bonds_accepted": 1}, {"atoms": "Si6–F7", "group": "F", "length_ang": 1.709, "bond_order": 0.49, "charge": -0.66, "hydrogen_bonds_accepted": 0, "angle_from_the_leaving_atom": 91}, {"atoms": "Si6–F8", "group": "F", "length_ang": 1.705, "bond_order": 0.5, "charge": -0.66, "hydrogen_bonds_accepted": 0, "angle_from_the_leaving_atom": 92}, {"atoms": "Si6–F9", "group": "F", "length_ang": 1.71, "bond_order": 0.51, "charge": -0.66, "hydrogen_bonds_accepted": 0, "angle_from_the_leaving_atom": 178}, {"atoms": "Si6–F10", "group": "F", "length_ang": 1.752, "bond_order": 0.45, "charge": -0.61, "hydrogen_bonds_accepted": 1, "angle_from_the_leaving_atom": 91}, {"atoms": "Si6–F11", "group": "F", "length_ang": 1.754, "bond_order": 0.45, "charge": -0.62, "hydrogen_bonds_accepted": 1, "angle_from_the_leaving_atom": 91}], "other_changing_bonds": [{"atoms": "O4–H22", "length_ang": 1.341, "bond_order": 0.31}, {"atoms": "O5–H18", "length_ang": 1.416, "bond_order": 0.25}, {"atoms": "O13–H18", "length_ang": 1.087, "bond_order": 0.56}, {"atoms": "O13–H22", "length_ang": 1.116, "bond_order": 0.52}]}], "net_reaction": {"about": "That bond's reaction with the neutral reagent, between separate molecules in the continuum with no explicit water, each at 1 mol/L but for water, which is pure. Against eight measured equilibria, ωB97M-V's net reactions are 28 kJ/mol (109%) too favourable for the four in which HF replaces a borate's OH, and 6 (47%) off on average for the rest. Against the NBS tables (Wagman et al., J. Phys. Chem. Ref. Data 11, Suppl. 2, 1982), ωB97M-V in SMD hydrates a lone HF 14 kJ/mol (43%) too weakly, and a water 4 kJ/mol (16%) too strongly, which by itself makes the side with HF too high.", "smiles": "F + [OH][Zr]([OH])([OH])[O][Si](F)(F)F >> F[Si](F)(F)F + [OH][Zr]([OH])([OH])[OH]", "free_energy_at_25_C_kJ_per_mol": {"ωB97M-V": 14.1, "PBE0-D3(BJ)": 15.0, "r²SCAN-D4": 8.6, "LC-ωPBE-D3(BJ)": 18.6, "CCSD(T)": 13.4, "ωB97M-V in C-PCM": 12.9}, "energy_without_thermal_terms_by_ωB97M-V_kJ_per_mol": 28.3}, "other_saddles_or_held_points": {"about": "These are the structures' own B3LYP-D4 energies, with no thermal terms, above the reactants' complex. None is on the paths above.", "list": [{"between": ["intermediate 3", "a side reaction's product"], "is_a_saddle": true, "energy_kJ_per_mol": 23.3, "changing_bonds_ang": ["Zr–O 2.63", "O–H 1.25", "O–H 1.52", "O–H 1.04", "O–H 1.18"]}, {"between": ["intermediate 3", "an adduct"], "is_a_saddle": true, "energy_kJ_per_mol": 24.0, "changing_bonds_ang": ["O–H 1.25", "O–H 1.51", "O–H 1.04", "O–H 1.18"]}, {"between": ["intermediate 7", "intermediate 1"], "is_a_saddle": true, "energy_kJ_per_mol": 27.2, "changing_bonds_ang": ["Si–F 2.56", "F–H 1.13", "O–H 1.21"]}, {"between": ["the products' complex", "an adduct"], "is_a_saddle": true, "energy_kJ_per_mol": 38.4, "changing_bonds_ang": ["O–Si 3.20"]}, {"between": ["intermediate 6", "intermediate 4"], "is_a_saddle": true, "energy_kJ_per_mol": 56.2, "changing_bonds_ang": ["O–H 1.98", "F–H 0.96"]}]}, "starts_in_the_search": 10137, "series": ["SiF₃ bound to a metal through O, in which what changes is the group that leaves", "SiF₃–OZr(OH)₃ with each etchant"], "structures_ang": {"the separate cluster": ["O -0.303 1.540 -2.015", "Zr -0.789 0.687 -0.309", "O -1.140 2.047 1.068", "O -2.361 -0.472 -0.546", "O 0.768 -0.471 0.300", "Si 1.858 -1.507 0.729", "F 2.170 -2.601 -0.387", "F 3.264 -0.834 1.065", "F 1.464 -2.335 2.033", "H -0.682 1.417 -2.898", "H -1.049 3.010 1.025", "H -3.201 -0.481 -0.064"], "the reactants' complex": ["O -0.692 -1.658 -2.544", "Zr 0.186 -0.336 -1.372", "O 1.431 -1.925 -0.415", "O 1.681 0.263 -2.511", "O -1.067 1.289 -1.572", "Si -2.040 2.420 -1.107", "F -2.568 3.319 -2.315", "F -1.390 3.453 -0.080", "F -3.358 1.886 -0.383", "F -0.870 0.750 2.093", "F 2.692 -0.871 1.406", "O 0.877 -0.845 3.417", "O -1.316 -0.903 0.279", "O 1.036 0.852 0.390", "H -1.409 -2.303 -2.467", "H 0.979 -2.731 -0.123", "H 2.426 0.875 -2.454", "H 2.006 -1.584 0.379", "H 0.200 -0.258 3.007", "H 1.583 -0.897 2.731", "H -1.237 -0.286 1.090", "H -1.264 -1.812 0.613", "H 1.773 0.343 0.830", "H 0.340 0.958 1.109"], "saddle 1": ["O 0.468 -2.804 1.122", "Zr -0.418 -1.100 0.625", "O 1.005 -0.857 -1.139", "O -1.579 -2.179 -0.954", "O 0.845 0.286 1.430", "Si 2.049 1.261 1.710", "F 3.534 0.742 1.424", "F 1.896 2.807 1.330", "F 2.134 1.405 3.326", "F -2.992 -0.570 -2.095", "F 2.188 1.275 -0.756", "O -1.499 0.591 -0.407", "O 0.035 2.546 -1.370", "O -1.847 -1.128 2.006", "H 1.075 -3.424 0.698", "H 1.536 0.020 -1.056", "H -2.248 -1.581 -1.497", "H -0.034 3.355 -0.841", "H -0.959 1.348 -0.776", "H -2.035 -2.993 -0.690", "H 0.649 -0.901 -2.039", "H 0.919 2.143 -1.129", "H -2.582 -0.530 2.201", "H -2.140 0.287 -1.123"], "intermediate 1": ["O 0.487 -2.502 1.552", "Zr -0.324 -0.778 0.988", "O 1.014 -0.643 -0.849", "O -1.570 -1.860 -0.586", "O 0.952 0.553 1.737", "Si 2.133 1.671 1.720", "F 3.658 1.289 2.194", "F 1.811 2.222 3.292", "F 1.841 3.185 1.155", "F -2.477 -0.087 -2.115", "F 2.622 1.251 0.099", "O -1.343 0.993 -0.112", "O -0.120 -0.215 -3.225", "O -1.828 -0.724 2.295", "H 1.191 -3.058 1.194", "H 1.689 0.053 -0.678", "H -2.031 -1.251 -1.255", "H 0.122 0.643 -3.604", "H -0.748 1.709 -0.383", "H -2.239 -2.472 -0.241", "H 0.628 -0.467 -1.756", "H -1.060 -0.113 -2.913", "H -2.562 -0.110 2.429", "H -1.846 0.711 -0.939"], "saddle 2": ["O 0.741 -1.512 -1.902", "Zr 0.666 -1.271 0.087", "O 1.815 0.719 0.084", "O -0.499 -2.818 0.600", "O -0.970 0.161 -0.191", "Si -2.323 0.638 0.619", "F -3.069 -0.409 1.634", "F -3.376 0.167 -0.617", "F -2.866 2.176 0.464", "F -0.931 0.816 -2.459", "F -1.409 1.189 1.987", "O 2.446 -2.063 0.572", "O 1.068 2.474 -1.763", "O 0.484 -0.567 2.304", "H 0.242 -0.932 -2.500", "H 1.581 1.406 -0.609", "H -0.805 -3.094 1.474", "H 0.338 1.950 -2.168", "H 3.291 -1.651 0.797", "H -0.988 0.488 -1.400", "H 1.725 2.587 -2.467", "H 2.782 0.662 0.109", "H 0.250 -1.257 2.945", "H -0.193 0.145 2.401"], "intermediate 2": ["O -2.528 0.120 -2.330", "Zr -1.005 -0.466 -1.212", "O -0.009 -1.574 -2.534", "O -1.927 -1.868 -0.113", "O 0.862 -0.650 0.182", "Si 1.342 -1.679 1.414", "F 2.706 -2.570 1.277", "F 2.228 -0.457 2.161", "F 0.473 -2.955 0.715", "F 1.985 1.602 -0.175", "F 0.429 -1.833 2.763", "O 0.143 1.418 -1.862", "O 0.236 2.651 1.422", "O -1.585 1.005 0.451", "H -3.207 0.806 -2.274", "H 0.809 -2.081 -2.442", "H 0.937 1.617 -1.262", "H 1.376 0.223 0.147", "H -0.382 2.232 -1.912", "H -1.365 -2.538 0.312", "H 0.457 2.445 2.343", "H 1.003 2.313 0.882", "H -0.914 1.637 0.858", "H -2.062 0.600 1.191"], "saddle 3": ["O 1.537 0.152 -2.424", "Zr -0.251 -0.330 -1.667", "O -1.386 1.054 -2.558", "O -0.720 -1.890 -2.830", "O 0.363 1.038 0.111", "Si 1.694 1.584 1.044", "F 2.684 1.217 2.300", "F 0.593 2.223 2.141", "F 2.180 3.030 0.474", "F 2.695 0.692 0.039", "F 0.862 -1.091 2.100", "O -2.056 -0.561 -0.263", "O -1.613 -0.521 2.322", "O 0.537 -1.806 -0.190", "H 2.237 0.439 -1.814", "H -2.300 1.336 -2.421", "H -0.359 -2.786 -2.781", "H -0.468 1.322 0.527", "H -2.830 -0.012 -0.463", "H -1.933 -0.536 0.740", "H -0.624 -0.705 2.313", "H -1.707 0.374 2.681", "H 0.694 -1.523 0.813", "H 0.170 -2.702 -0.192"], "intermediate 3": ["O -1.125 1.762 1.850", "Zr -0.090 1.360 0.131", "O 0.950 -0.233 1.454", "O -1.085 2.439 -1.215", "O 0.910 0.076 -1.385", "Si 1.375 -1.620 -1.871", "F -0.158 -2.164 -1.300", "F 1.998 -1.867 -0.275", "F 1.795 -3.204 -2.277", "F 2.883 -1.036 -2.375", "F 0.719 -1.349 -3.408", "O 1.485 2.535 0.357", "O -2.390 -0.537 2.480", "O -1.597 -0.346 -0.092", "H -0.673 2.178 2.599", "H 1.398 -0.932 0.912", "H -1.894 2.265 -1.714", "H -1.984 -0.631 0.775", "H 2.360 2.487 0.764", "H -2.001 0.376 2.420", "H -3.332 -0.408 2.664", "H 0.371 -0.696 2.081", "H -1.184 -1.134 -0.521", "H 1.269 0.679 -2.054"], "saddle 4": ["O -2.621 -0.692 -1.795", "Zr -1.589 0.181 -0.306", "O -3.109 0.636 0.931", "O -1.442 2.034 -1.284", "O -0.931 -1.509 0.625", "Si 2.062 -2.144 1.370", "F 1.509 -2.826 2.783", "F 1.760 -0.655 2.018", "F 2.351 -1.363 -0.102", "F 3.616 -2.531 1.602", "F 1.299 -3.327 0.526", "O -0.056 1.209 1.087", "O 0.598 3.404 -0.320", "O 0.367 -0.215 -1.583", "H -2.277 -1.059 -2.621", "H -3.306 0.172 1.757", "H -1.689 2.123 -2.215", "H -0.617 -2.337 0.241", "H 0.652 0.628 1.422", "H 0.372 2.020 0.704", "H -0.163 2.996 -0.830", "H 1.375 3.299 -0.889", "H 0.722 0.571 -2.026", "H 1.119 -0.618 -1.098"], "the products' complex": ["O 0.497 2.786 -1.814", "Zr 0.533 1.624 -0.193", "O -1.005 0.228 -1.215", "O -1.468 2.476 0.481", "O 1.904 0.264 -0.671", "Si 0.535 -3.182 -0.273", "F -0.224 -2.342 0.999", "F 1.962 -2.502 0.170", "F 1.315 -4.022 -1.506", "F -2.068 1.288 2.543", "F 0.129 -4.589 0.444", "O 1.557 2.856 1.006", "O -0.474 -2.402 -1.346", "O 0.020 0.296 1.584", "H -0.042 2.805 -2.615", "H -0.838 -0.752 -1.243", "H -1.496 3.441 0.572", "H 2.104 -0.618 -0.324", "H 2.041 2.648 1.817", "H -1.816 2.066 1.366", "H -1.938 0.344 -0.978", "H -0.337 -2.641 -2.275", "H -0.070 -0.662 1.398", "H -0.822 0.590 2.072"], "saddle 5": ["O 2.455 0.970 1.210", "Zr 0.504 0.783 1.515", "O 0.168 2.450 2.554", "O -1.746 0.375 1.321", "O 0.527 -1.002 -0.020", "Si 1.231 -1.502 -1.492", "F 1.504 0.125 -1.845", "F 2.805 -1.838 -1.251", "F 0.692 -3.061 -1.180", "F -2.386 1.316 -0.914", "F 0.927 -1.746 -3.086", "O 0.436 -0.622 2.928", "O -1.667 -0.914 -2.169", "O 0.028 1.863 -0.425", "H 3.118 0.488 0.699", "H -0.485 2.614 3.249", "H -2.144 0.700 0.445", "H 0.104 -1.748 0.434", "H -0.287 -1.168 3.264", "H -2.038 -0.541 1.446", "H -1.419 -0.682 -3.075", "H -1.954 -0.062 -1.756", "H 0.562 1.452 -1.135", "H -0.937 1.752 -0.714"], "intermediate 4": ["O 2.378 1.037 1.218", "Zr 0.471 0.586 1.592", "O -0.005 2.046 2.871", "O -1.811 0.317 1.382", "O 0.259 -1.006 0.023", "Si 0.771 -1.457 -1.622", "F 1.325 0.137 -1.863", "F 1.064 -1.814 -3.242", "F 0.116 -2.995 -1.365", "F -2.214 0.891 -1.062", "F 2.298 -1.953 -1.136", "O 0.718 -0.903 2.908", "O -0.950 -0.897 -2.207", "O 0.074 1.878 -0.297", "H 2.751 1.658 0.577", "H -0.856 2.365 3.200", "H -2.354 0.866 1.969", "H -0.194 -1.763 0.427", "H 0.945 -1.823 2.716", "H -2.123 0.500 0.442", "H -1.003 -0.734 -3.163", "H -1.473 -0.145 -1.725", "H 0.657 1.512 -0.997", "H -0.841 1.697 -0.647"], "saddle 6": ["O 1.919 0.703 0.571", "Zr -0.039 0.427 1.345", "O 0.060 2.042 2.481", "O -2.237 0.092 1.423", "O -0.004 -1.059 -0.310", "Si 0.679 -1.314 -1.979", "F 0.235 0.297 -2.359", "F 1.335 -1.521 -3.522", "F 1.180 -2.867 -1.515", "F -3.293 1.619 -0.136", "F -0.822 -1.894 -2.495", "O 0.199 -0.979 2.711", "O 2.265 -0.627 -1.400", "O -0.786 1.721 -0.375", "H 2.340 1.575 0.549", "H 0.120 2.997 2.346", "H -2.671 0.011 2.285", "H -0.421 -1.877 -0.001", "H -0.036 -1.909 2.829", "H -2.807 0.720 0.806", "H 2.165 0.064 -0.421", "H 2.918 -1.317 -1.208", "H -0.500 1.316 -1.225", "H -1.798 1.783 -0.400"], "intermediate 5": ["O 1.926 0.728 0.599", "Zr -0.101 0.392 1.351", "O 0.096 2.013 2.460", "O -2.277 0.126 1.421", "O 0.055 -1.070 -0.281", "Si 0.722 -1.319 -1.983", "F 0.202 0.277 -2.372", "F 1.287 -1.548 -3.566", "F 1.238 -2.874 -1.521", "F -3.313 1.653 -0.122", "F -0.802 -1.932 -2.425", "O 0.127 -0.997 2.731", "O 2.267 -0.610 -1.474", "O -0.793 1.685 -0.389", "H 2.312 1.616 0.566", "H 0.310 2.947 2.333", "H -2.729 0.003 2.269", "H -0.384 -1.887 0.004", "H -0.080 -1.935 2.838", "H -2.844 0.771 0.799", "H 2.158 0.209 -0.283", "H 2.932 -1.292 -1.300", "H -0.513 1.264 -1.237", "H -1.798 1.781 -0.419"], "saddle 7": ["O 0.452 2.349 -1.898", "Zr 0.440 1.383 -0.153", "O -1.323 0.142 -0.977", "O -1.350 2.613 0.553", "O 1.534 -0.271 -0.547", "Si 0.714 -2.913 -0.303", "F -0.244 -2.337 0.972", "F 2.034 -2.690 0.671", "F 1.757 -3.165 -1.595", "F -2.259 1.459 2.525", "F 0.359 -4.489 -0.053", "O 1.743 2.494 0.838", "O -0.472 -2.316 -1.357", "O -0.223 0.274 1.704", "H -0.141 2.350 -2.660", "H -1.744 0.466 -1.788", "H -1.193 3.558 0.700", "H 2.315 -0.486 -0.016", "H 2.087 2.610 1.732", "H -1.812 2.234 1.396", "H -1.064 -0.814 -1.146", "H -0.218 -2.388 -2.289", "H -0.314 -0.691 1.559", "H -1.076 0.630 2.132"], "intermediate 6": ["O 0.514 -3.119 -0.818", "Zr -0.379 -1.305 -0.642", "O 1.449 -1.003 0.810", "O -1.459 -1.637 1.239", "O -0.534 0.626 -0.351", "Si 0.107 2.178 -0.162", "F 0.691 3.738 0.178", "F 1.169 2.027 -1.515", "F -1.105 2.886 -1.117", "F -1.627 0.367 2.617", "F 1.383 1.589 0.883", "O 1.078 -0.553 -2.229", "O -0.980 2.385 1.375", "O -1.923 -1.605 -1.892", "H 1.393 -3.470 -0.628", "H 2.306 -1.384 0.566", "H -1.294 -2.423 1.782", "H -0.663 3.045 2.011", "H 1.929 -0.994 -2.377", "H -1.536 -0.801 1.866", "H 1.580 -0.028 0.919", "H -1.238 1.522 1.901", "H -2.118 -2.447 -2.327", "H 1.256 0.409 -2.088"], "intermediate 7": ["O -2.665 -1.587 -0.903", "Zr -0.740 -0.928 -0.832", "O -1.056 0.933 -2.010", "O -0.052 -2.032 -2.364", "O 0.877 -0.171 -0.054", "Si 1.885 0.273 1.257", "F 0.529 1.007 2.100", "F 2.847 0.723 2.595", "F 2.231 1.813 0.532", "F 3.263 -0.418 0.533", "F 1.529 -1.236 2.080", "O -1.677 0.360 0.906", "O 0.416 2.886 -1.117", "O -0.359 -2.480 0.774", "H -3.414 -1.539 -0.296", "H -0.506 1.728 -1.704", "H 0.874 -2.082 -2.639", "H 1.097 2.481 -0.527", "H -0.931 0.660 1.486", "H -2.355 -0.026 1.479", "H 0.915 3.354 -1.803", "H -1.956 1.244 -2.192", "H -1.086 -2.837 1.308", "H 0.335 -2.126 1.391"], "saddle 8": ["O 0.191 -2.686 -0.808", "Zr 0.096 -0.701 -0.577", "O -2.118 -0.831 -1.067", "O -0.487 1.560 -0.599", "O -0.185 -0.460 1.345", "Si -0.173 0.313 2.812", "F 0.465 -1.049 3.571", "F 0.556 1.230 3.992", "F -0.502 1.819 2.027", "F -2.233 -0.611 -3.519", "F -1.691 0.158 3.416", "O 0.105 -0.205 -2.812", "O 2.386 0.753 1.955", "O 2.059 -0.251 -0.611", "H -0.505 -3.346 -0.683", "H -2.298 -0.754 -2.081", "H -0.498 1.852 0.344", "H 2.483 1.715 1.913", "H -0.814 -0.363 -3.243", "H 2.368 0.461 1.013", "H 0.764 -0.674 -3.347", "H -2.681 -0.173 -0.630", "H 2.619 0.070 -1.331", "H 0.094 2.171 -1.079"], "saddle 9": ["O -0.175 2.831 -1.549", "Zr -0.057 1.408 -0.133", "O 0.657 2.510 1.379", "O -2.066 1.440 0.569", "O 0.195 -0.471 0.656", "Si 0.885 -2.063 0.485", "F -0.546 -2.793 1.067", "F 1.548 -2.002 2.054", "F 1.572 -3.614 0.265", "F 2.366 -1.394 -0.171", "F 0.274 -2.180 -1.155", "O 2.021 0.999 -0.977", "O -1.828 -0.433 2.087", "O -0.813 0.058 -1.888", "H -0.171 2.830 -2.515", "H 0.952 2.198 2.246", "H -2.787 1.376 -0.075", "H -0.898 -0.592 1.548", "H 2.173 1.131 -1.926", "H 2.289 0.066 -0.755", "H -2.399 -1.194 1.884", "H -2.136 0.428 1.447", "H -0.448 -0.853 -1.746", "H -0.610 0.314 -2.800"]}, "run_times": ["search by a learned potential (OrbMol-v2) plus a model of solvation (24 atoms): 718 s on 32 vCPUs (Intel Xeon).", "convergence of saddles, with the descents to their ends, by B3LYP-D4 in C-PCM water, in PySCF, 13 runs (24 atoms): 404 to 2,142 s each on 8 vCPUs (AMD EPYC, Intel Xeon).", "relaxation of the lowest candidates by B3LYP-D4 in C-PCM water, in PySCF, 11 runs (12 to 24 atoms): 112 to 955 s each on 8 vCPUs (AMD EPYC, Intel Xeon).", "search by a learned potential (OrbMol-v2) plus a model of solvation, 5 runs (12 to 24 atoms): 85 to 2,120 s each on 16 vCPUs (AMD EPYC).", "vibrations by B3LYP-D4 in C-PCM water, in PySCF, 19 runs (12 to 24 atoms): 173 to 1,724 s each on 16 vCPUs (AMD EPYC, Intel Xeon).", "def2-TZVPD single points in PySCF, in four functionals in SMD water, and in ωB97M-V also in C-PCM and a vacuum, 20 runs (24 atoms): 437 to 1,016 s each on 8 vCPUs (AMD EPYC, Intel Xeon).", "relaxation of the lowest candidates by B3LYP-D4 in C-PCM water, in PySCF, 7 runs (2 to 12 atoms): 12 to 136 s each on 4 vCPUs (AMD EPYC, Intel Xeon).", "vibrations by B3LYP-D4 in C-PCM water, in PySCF, 6 runs (2 to 12 atoms): 7 to 189 s each on 4 vCPUs (AMD EPYC, Intel Xeon).", "def2-TZVPD single points in PySCF, in four functionals in SMD water, and in ωB97M-V also in C-PCM and a vacuum, 6 runs (2 to 12 atoms): 11 to 323 s each on 4 vCPUs (AMD EPYC, Intel Xeon).", "search by a learned potential (OrbMol-v2) plus a model of solvation, 3 runs (2 to 9 atoms): 11 to 228 s each on 4 vCPUs (AMD EPYC, Intel Xeon)."]}